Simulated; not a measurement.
{"formula": "LiYF4", "space_group": "I4_1/a", "property": "the band gap in LAK, TASK, mTASK or HLE17, semilocal stand-ins for a hybrid", "method": {"name": "a meta-GGA made for gaps, starting from the crystal as relaxed in r²SCAN", "program": "VASP 6.6.1", "settings": {"functional": "HLE17"}, "run_in": "HLE17", "in_general": "Each meta-GGA is self-consistent on the ground state's structure and magnetic order, without spin–orbit coupling. In our tests against measured gaps, mean errors for s–p semiconductors and wide-gap insulators were: TASK +0.1 and −0.5 eV, mTASK +0.4 and +0.5, LAK −0.2 and −2.4, HLE17 −0.3 and −1.7, and r²SCAN −0.6 and −2.5. All were low for oxides with empty d shells, and TASK averaged −0.7 in oxides and fluorides. VASP gives the levels, and our own scripts find the band edges. Any check in GPAW calls Libxc through a wrapper of our own for LAK and HLE17, and makes some of its PAW files afresh.", "caveats": ["HLE17's authors scaled its exchange and correlation empirically, partly to match semiconductors' measured band gaps, and this crystal may have been among those used."]}, "structure": {"origin_choice": 2, "cell": {"a": 5.158, "c": 10.728}, "sites": [["Li", "4a", 0, 0.25, 0.125], ["Y", "4b", 0, 0.25, 0.625], ["F", "16f", 0.1636, 0.0306, 0.7941]], "relaxed_in": "r²SCAN", "starting_structure": "a measured one from the Crystallography Open Database"}, "values": {"band_gap_in_HLE17_in_eV": 8.97, "excess_of_the_least_direct_gap_over_the_band_gap_in_HLE17_in_eV": 0.07}, "notes_on_the_results": {"notes": ["Band gap in HLE17, by VASP, on the structure that r²SCAN gave: 8.97 eV, indirect, from the zone-boundary point k = (0, 0, 1) to a point near k = (0.35, 0.22, 0). The least direct gap is 9.04 eV, at a point near k = (0.46, 0.06, 0). Here k is in the reciprocal axes of the conventional cell.", "Band gap in r²SCAN itself, by our DFT code in the ground state: 8.92 eV, indirect, from the zone-boundary point k = (0, 0, 1) to Γ."]}, "run_times": {"this_calculation": ["VASP, HLE17 ground state and band-edge search (12 atoms, 75 k-points): 2.9 min on 16 vCPUs (AMD EPYC)."]}}